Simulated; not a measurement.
{"series": "added O, on bare Ta(110)", "what_changes": "the coverage", "about": "These values are gathered from the members' own records, and the series may have further members that aren't given here. A pair of members is compared in the methods that have both. The methods disagree on it if two put it in opposite orders, each by more than any stated margin, and it's otherwise too close to tell if one is within that margin. Signs are counted likewise. A percentage is null where the mean size is within the margin. Agreement between methods doesn't show that they're right.", "quantities": [{"quantity": "the mean energy of 1/2 O₂(g) → O(surface), in eV", "methods_and_checks": ["r²SCAN+rVV10, on the lowest structures that a search on learned potentials and DFT's relaxations found. A mean or a change counts from the starting surface. RPBE and rev-vdW-DF2 are single points on the r²SCAN+rVV10 structures and lattice, and of those only rev-vdW-DF2 has dispersion. The cell keeps the untreated lattice, so a modified layer can be strained. Energies have no zero-point, thermal or spin–orbit terms, and none is a barrier. Against measurements, r²SCAN+rVV10 overbound atoms on metals by a mean 12% of their bonds (28% for halogens), where RPBE erred by 5%, and its shifts of levels were off by 38%. Both missed our marks."], "members": [{"member": "1.1 per nm², or 1/12 for each (1×1) cell of the unreconstructed face", "note": "The added atoms lie on the surface, and break none of its back bonds.", "r²SCAN+rVV10": -5.35, "RPBE": -4.56, "rev-vdW-DF2": -5.03}, {"member": "3.3 per nm², or 1/4 for each (1×1) cell of the unreconstructed face", "note": "The added atoms lie on the surface, and break none of its back bonds.", "r²SCAN+rVV10": -5.44, "RPBE": -4.66, "rev-vdW-DF2": -5.12}, {"member": "4.3 per nm², or 1/3 for each (1×1) cell of the unreconstructed face", "note": "The added atoms lie on the surface, and break none of its back bonds.", "r²SCAN+rVV10": -5.4, "RPBE": -4.63, "rev-vdW-DF2": -5.09}, {"member": "6.5 per nm², or 1/2 for each (1×1) cell of the unreconstructed face", "note": "The added atoms lie on the surface, and break none of its back bonds.", "r²SCAN+rVV10": -5.32, "RPBE": -4.53, "rev-vdW-DF2": -5.02}, {"member": "9.8 per nm², or 3/4 for each (1×1) cell of the unreconstructed face", "note": "The added atoms lie on the surface, and break none of its back bonds.", "r²SCAN+rVV10": -5.17, "RPBE": -4.39, "rev-vdW-DF2": -4.88}, {"member": "13.0 per nm², or 1 for each (1×1) cell of the unreconstructed face", "note": "The added atoms lie on the surface, and break none of its back bonds.", "r²SCAN+rVV10": -4.98, "RPBE": -4.17, "rev-vdW-DF2": -4.69}, {"member": "19.6 per nm², or 3/2 for each (1×1) cell of the unreconstructed face", "note": "Back bonds broken in the cell: 6. Added atoms that lie beneath a neighbour: 6. New bonds among the surface's own atoms: 6 Ta–Ta.", "r²SCAN+rVV10": -4.89, "RPBE": -4.0, "rev-vdW-DF2": -4.62}, {"member": "26.1 per nm², or 2 for each (1×1) cell of the unreconstructed face", "note": "Back bonds broken in the cell: 12. Added atoms that lie beneath a neighbour: 12. Atoms other than H, N, O, S and halogens that lie over 1.2 Å from the starting places that they best match: 18 Ta (up to 1.7 Å). With so many moved, another matching of the atoms could give far fewer broken and new bonds. New bonds among the surface's own atoms: 12 Ta–Ta.", "r²SCAN+rVV10": -4.63, "RPBE": -3.72, "rev-vdW-DF2": -4.37}], "agreement": {"margin": 0.03, "all methods": {"on_each_member's_sign": {"agree": 8, "disagree": 0}, "on_each_pair's_order": {"agree": 26, "disagree": 0, "too_close_to_tell": 2}}, "RPBE against r²SCAN+rVV10": {"on_each_member's_sign": {"agree": 8, "disagree": 0}, "on_each_pair's_order": {"agree": 26, "disagree": 0, "too_close_to_tell": 2}, "mean_difference": 0.815, "mean_absolute_difference_as_percent_of_the_mean_size": 15.8, "mean_absolute_difference_in_changes_between_members_as_percent_of_their_mean_size": 17.1}, "rev-vdW-DF2 against r²SCAN+rVV10": {"on_each_member's_sign": {"agree": 8, "disagree": 0}, "on_each_pair's_order": {"agree": 26, "disagree": 0, "too_close_to_tell": 2}, "mean_difference": 0.295, "mean_absolute_difference_as_percent_of_the_mean_size": 5.7, "mean_absolute_difference_in_changes_between_members_as_percent_of_their_mean_size": 7.8}}}, {"quantity": "the change of the work function, in eV", "methods_and_checks": [{"for": ["1.1 per nm², or 1/12 for each (1×1) cell of the unreconstructed face", "3.3 per nm², or 1/4 for each (1×1) cell of the unreconstructed face", "4.3 per nm², or 1/3 for each (1×1) cell of the unreconstructed face", "6.5 per nm², or 1/2 for each (1×1) cell of the unreconstructed face", "9.8 per nm², or 3/4 for each (1×1) cell of the unreconstructed face", "13.0 per nm², or 1 for each (1×1) cell of the unreconstructed face"], "about": "r²SCAN+rVV10, on the lowest structures that a search on learned potentials and DFT's relaxations found. A mean or a change counts from the starting surface. RPBE and rev-vdW-DF2 are single points on the r²SCAN+rVV10 structures and lattice, and of those only rev-vdW-DF2 has dispersion. The cell keeps the untreated lattice, so a modified layer can be strained. Energies have no zero-point, thermal or spin–orbit terms, and none is a barrier. Against measurements, r²SCAN+rVV10 overbound atoms on metals by a mean 12% of their bonds (28% for halogens), where RPBE erred by 5%, and its shifts of levels were off by 38%. Both missed our marks."}, {"for": ["19.6 per nm², or 3/2 for each (1×1) cell of the unreconstructed face", "26.1 per nm², or 2 for each (1×1) cell of the unreconstructed face"], "about": "r²SCAN+rVV10, on the lowest structures that a search on learned potentials and DFT's relaxations found. A mean or a change counts from the starting surface. RPBE and rev-vdW-DF2 are single points on the r²SCAN+rVV10 structures and lattice, and of those only rev-vdW-DF2 has dispersion. The cell keeps the untreated lattice, so a modified layer can be strained. Energies have no zero-point, thermal or spin–orbit terms, and none is a barrier. Against measurements, r²SCAN+rVV10 overbound atoms on metals by a mean 12% of their bonds (28% for halogens), where RPBE erred by 5%, and its shifts of levels were off by 38%. Both missed our marks. A rebuilt layer's shift of levels depends on the structure that its search ended in, which all the methods share. In 76 such layers a second search moved it by a mean 22% (0.24 eV) in r²SCAN+rVV10, and by up to 2 eV, with a change of sign. It moved 78 plain overlayers' shifts by a mean 4%, and seven of those by 0.05 to 0.5 eV."}], "members": [{"member": "1.1 per nm², or 1/12 for each (1×1) cell of the unreconstructed face", "r²SCAN+rVV10": -0.15, "RPBE": -0.13, "rev-vdW-DF2": -0.1}, {"member": "3.3 per nm², or 1/4 for each (1×1) cell of the unreconstructed face", "r²SCAN+rVV10": -0.46, "RPBE": -0.41, "rev-vdW-DF2": -0.34}, {"member": "4.3 per nm², or 1/3 for each (1×1) cell of the unreconstructed face", "r²SCAN+rVV10": -0.57, "RPBE": -0.52, "rev-vdW-DF2": -0.43}, {"member": "6.5 per nm², or 1/2 for each (1×1) cell of the unreconstructed face", "r²SCAN+rVV10": -0.47, "RPBE": -0.42, "rev-vdW-DF2": -0.29}, {"member": "9.8 per nm², or 3/4 for each (1×1) cell of the unreconstructed face", "r²SCAN+rVV10": -0.2, "RPBE": -0.17, "rev-vdW-DF2": -0.01}, {"member": "13.0 per nm², or 1 for each (1×1) cell of the unreconstructed face", "r²SCAN+rVV10": 0.01, "RPBE": 0.0, "rev-vdW-DF2": 0.16}, {"member": "19.6 per nm², or 3/2 for each (1×1) cell of the unreconstructed face", "r²SCAN+rVV10": -0.77, "RPBE": -0.72, "rev-vdW-DF2": -0.52}, {"member": "26.1 per nm², or 2 for each (1×1) cell of the unreconstructed face", "r²SCAN+rVV10": -0.49, "RPBE": -0.48, "rev-vdW-DF2": -0.29}], "agreement": {"margin": 0.03, "all methods": {"on_each_member's_sign": {"agree": 6, "disagree": 0, "too_close_to_tell": 2}, "on_each_pair's_order": {"agree": 24, "disagree": 2, "too_close_to_tell": 2}}, "RPBE against r²SCAN+rVV10": {"on_each_member's_sign": {"agree": 7, "disagree": 0, "too_close_to_tell": 1}, "on_each_pair's_order": {"agree": 25, "disagree": 0, "too_close_to_tell": 3}, "mean_difference": 0.0312, "mean_absolute_difference_as_percent_of_the_mean_size": 8.7, "mean_absolute_difference_in_changes_between_members_as_percent_of_their_mean_size": 8.6}, "rev-vdW-DF2 against r²SCAN+rVV10": {"on_each_member's_sign": {"agree": 6, "disagree": 0, "too_close_to_tell": 2}, "on_each_pair's_order": {"agree": 24, "disagree": 1, "too_close_to_tell": 3}, "mean_difference": 0.16, "mean_absolute_difference_as_percent_of_the_mean_size": 41.0, "mean_absolute_difference_in_changes_between_members_as_percent_of_their_mean_size": 23.5}}}, {"quantity": "the energy to take off Ta(g), in eV", "methods_and_checks": ["r²SCAN+rVV10. Each value is one local removal from the lowest structure that a search found, with ligands from within 5 Å. What stays behind was only relaxed, so a value is an upper bound, and can jump by several eV between members with the atom that was within reach and how well its hole heals. All the methods share those structures, so their agreement doesn't make such a jump a trend in etching. None has been checked against a measurement. RPBE and rev-vdW-DF2 are single points on the r²SCAN+rVV10 structures and lattice, and of those only rev-vdW-DF2 has dispersion. The cell keeps the untreated lattice, so a modified layer can be strained. Energies have no zero-point, thermal or spin–orbit terms, and none is a barrier."], "members": [{"member": "1.1 per nm², or 1/12 for each (1×1) cell of the unreconstructed face", "note": "Bonds cut: 6 Ta–Ta and 1 Ta–O.", "r²SCAN+rVV10": 9.41, "RPBE": 8.35, "rev-vdW-DF2": 9.27}, {"member": "3.3 per nm², or 1/4 for each (1×1) cell of the unreconstructed face", "note": "Bonds cut: 6 Ta–Ta and 1 Ta–O.", "r²SCAN+rVV10": 9.78, "RPBE": 8.7, "rev-vdW-DF2": 9.58}, {"member": "4.3 per nm², or 1/3 for each (1×1) cell of the unreconstructed face", "note": "Bonds cut: 6 Ta–Ta and 1 Ta–O.", "r²SCAN+rVV10": 9.21, "RPBE": 8.3, "rev-vdW-DF2": 9.02}, {"member": "6.5 per nm², or 1/2 for each (1×1) cell of the unreconstructed face", "note": "Bonds cut: 6 Ta–Ta and 1 Ta–O.", "r²SCAN+rVV10": 8.8, "RPBE": 7.78, "rev-vdW-DF2": 8.77}, {"member": "9.8 per nm², or 3/4 for each (1×1) cell of the unreconstructed face", "note": "Bonds cut: 6 Ta–Ta and 2 Ta–O.", "r²SCAN+rVV10": 8.26, "RPBE": 7.42, "rev-vdW-DF2": 8.1}, {"member": "13.0 per nm², or 1 for each (1×1) cell of the unreconstructed face", "note": "Bonds cut: 6 Ta–Ta and 2 Ta–O.", "r²SCAN+rVV10": 8.43, "RPBE": 7.43, "rev-vdW-DF2": 8.28}, {"member": "19.6 per nm², or 3/2 for each (1×1) cell of the unreconstructed face", "note": "Bonds cut: 6 Ta–Ta and 5 Ta–O.", "r²SCAN+rVV10": 8.81, "RPBE": 7.26, "rev-vdW-DF2": 8.63}, {"member": "26.1 per nm², or 2 for each (1×1) cell of the unreconstructed face", "note": "Bonds cut: 5 Ta–O and 5 Ta–Ta.", "r²SCAN+rVV10": 9.34, "RPBE": 7.52, "rev-vdW-DF2": 9.09}], "agreement": {"margin": 0.03, "all methods": {"on_each_member's_sign": {"agree": 8, "disagree": 0}, "on_each_pair's_order": {"agree": 22, "disagree": 4, "too_close_to_tell": 2}}, "RPBE against r²SCAN+rVV10": {"on_each_member's_sign": {"agree": 8, "disagree": 0}, "on_each_pair's_order": {"agree": 22, "disagree": 4, "too_close_to_tell": 2}, "mean_difference": -1.16, "mean_absolute_difference_as_percent_of_the_mean_size": 12.9, "mean_absolute_difference_in_changes_between_members_as_percent_of_their_mean_size": 58.9}, "rev-vdW-DF2 against r²SCAN+rVV10": {"on_each_member's_sign": {"agree": 8, "disagree": 0}, "on_each_pair's_order": {"agree": 27, "disagree": 0, "too_close_to_tell": 1}, "mean_difference": -0.163, "mean_absolute_difference_as_percent_of_the_mean_size": 1.8, "mean_absolute_difference_in_changes_between_members_as_percent_of_their_mean_size": 11.3}}}, {"quantity": "the energy to take off TaO₂(g), in eV", "methods_and_checks": ["r²SCAN+rVV10. Each value is one local removal from the lowest structure that a search found, with ligands from within 5 Å. What stays behind was only relaxed, so a value is an upper bound, and can jump by several eV between members with the atom that was within reach and how well its hole heals. All the methods share those structures, so their agreement doesn't make such a jump a trend in etching. None has been checked against a measurement. RPBE and rev-vdW-DF2 are single points on the r²SCAN+rVV10 structures and lattice, and of those only rev-vdW-DF2 has dispersion. The cell keeps the untreated lattice, so a modified layer can be strained. Energies have no zero-point, thermal or spin–orbit terms, and none is a barrier."], "members": [{"member": "3.3 per nm², or 1/4 for each (1×1) cell of the unreconstructed face", "note": "Bonds cut: 6 Ta–Ta and 6 Ta–O. It had none of its 2 ligands, and took 2 from other atoms. With the rest in its lowest known form it would be 10.28 eV in r²SCAN+rVV10.", "r²SCAN+rVV10": 10.59, "RPBE": 8.23, "rev-vdW-DF2": 9.58}, {"member": "4.3 per nm², or 1/3 for each (1×1) cell of the unreconstructed face", "note": "Bonds cut: 6 Ta–Ta and 6 Ta–O. It had none of its 2 ligands, and took 2 from other atoms.", "r²SCAN+rVV10": 10.31, "RPBE": 8.01, "rev-vdW-DF2": 9.35}, {"member": "6.5 per nm², or 1/2 for each (1×1) cell of the unreconstructed face", "note": "Bonds cut: 6 Ta–Ta and 5 Ta–O. It had 1 of its 2 ligands, and took 1 from other atoms. With the rest in its lowest known form it would be 9.41 eV in r²SCAN+rVV10.", "r²SCAN+rVV10": 9.69, "RPBE": 7.33, "rev-vdW-DF2": 8.8}, {"member": "9.8 per nm², or 3/4 for each (1×1) cell of the unreconstructed face", "note": "Bonds cut: 6 Ta–Ta and 4 Ta–O. It had 2 of its 2 ligands already.", "r²SCAN+rVV10": 8.7, "RPBE": 6.3, "rev-vdW-DF2": 7.82}, {"member": "13.0 per nm², or 1 for each (1×1) cell of the unreconstructed face", "note": "Bonds cut: 6 Ta–Ta and 4 Ta–O. It had 2 of its 2 ligands already.", "r²SCAN+rVV10": 8.36, "RPBE": 5.79, "rev-vdW-DF2": 7.51}, {"member": "19.6 per nm², or 3/2 for each (1×1) cell of the unreconstructed face", "note": "Bonds cut: 7 Ta–O and 6 Ta–Ta. It had 2 of its 2 ligands already. Its own record lists a doubt.", "r²SCAN+rVV10": 10.15, "RPBE": 7.37, "rev-vdW-DF2": 9.29}, {"member": "26.1 per nm², or 2 for each (1×1) cell of the unreconstructed face", "note": "Bonds cut: 5 Ta–Ta and 7 Ta–O. It had 2 of its 2 ligands already. With the rest in its lowest known form it would be 6.94 eV in r²SCAN+rVV10. Its own record lists a doubt.", "r²SCAN+rVV10": 10.51, "RPBE": 7.78, "rev-vdW-DF2": 9.69}], "agreement": {"margin": 0.03, "all methods": {"on_each_member's_sign": {"agree": 7, "disagree": 0}, "on_each_pair's_order": {"agree": 19, "disagree": 2}}, "RPBE against r²SCAN+rVV10": {"on_each_member's_sign": {"agree": 7, "disagree": 0}, "on_each_pair's_order": {"agree": 20, "disagree": 1}, "mean_difference": -2.5, "mean_absolute_difference_as_percent_of_the_mean_size": 25.6, "mean_absolute_difference_in_changes_between_members_as_percent_of_their_mean_size": 21.9}, "rev-vdW-DF2 against r²SCAN+rVV10": {"on_each_member's_sign": {"agree": 7, "disagree": 0}, "on_each_pair's_order": {"agree": 20, "disagree": 1}, "mean_difference": -0.896, "mean_absolute_difference_as_percent_of_the_mean_size": 9.2, "mean_absolute_difference_in_changes_between_members_as_percent_of_their_mean_size": 7.5}}}]}